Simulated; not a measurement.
{"title": "Co-reactant's ligand exchange, on α-cristobalite SiO₂(101) with 4.9 single silanols per nm²: first MnCp₂ binds at O–H and loses Cp as CpH; and in this step H₂ replaces the grafted group's Cp with H, releasing CpH", "sort": "co-reactant's ligand exchange", "process": "Steps of this sort occur in a co-reactant's half-cycle of atomic layer deposition. These molecules and this surface are one of many combinations that were calculated for comparison, and need not be a working process.", "equation": "O–Mn(C₅H₅)* + H₂ → O–MnH* + CpH", "notation": "A star marks what is bound to the surface. The atoms before a grafted atom count the surface's hydrogens that its ligands have taken, and it may be bonded to more. Cp is cyclopentadienyl.", "surface": "α-cristobalite SiO₂(101) with 4.9 single silanols per nm², carrying the product of O–H* + MnCp₂ → O–Mn(C₅H₅)* + CpH. As first prepared, its Mn atom was bonded to one O and one OH of the face's own", "molecules": ["MnCp₂, bis(cyclopentadienyl)manganese", "H₂, hydrogen", "CpH, cyclopentadiene"], "series": [{"series": "on α-cristobalite SiO₂(101) with 4.9 single silanols per nm²: first M(C₅H₅)₂ binds at O–H and loses Cp as CpH; and in this step H₂ replaces the grafted group's Cp with H, releasing CpH", "what_changes": "the central atom M", "here": "Mn"}, {"series": "on α-cristobalite SiO₂(101) with 4.9 single silanols per nm²: first MnL₂ binds at O–H and loses L as HL; and in this step H₂ replaces the grafted group's L with H, releasing HL", "what_changes": "the ligand L", "here": "Cp"}, {"series": "on α-cristobalite SiO₂(101) with 4.9 single silanols per nm²: first MnCp₂ binds at O–H and loses Cp as CpH; and in this step HY replaces the grafted group's Cp with Y, releasing CpH", "what_changes": "the molecule HY", "here": "H₂"}], "method": {"slab": "The slab was cut from the bulk crystal, with two sheets of tetrahedra. Its lowest layers are held at the bulk's places, and their cut bonds are capped with H. Its top was annealed with the learned potential PET-MAD-S 1.6, and r²SCAN+rVV10 then chose among several forms. The cell has r²SCAN+rVV10's own lattice constants. For this record DFT relaxed all but the 40 held atoms of the slab's 122 (MnSi₃₂C₅H₂₀O₆₄), in a periodic cell of 12.86 by 12.86 Å at 99° (1.63 nm²) that is 25 Å high.", "dft": "Plane-wave PAW DFT in our DFT code, with a cutoff of 540 eV (around which the plane waves fade out), the Γ point alone, Gaussian smearing of 0.01 eV and a dipole correction. Each gas is one molecule in a box, at the same cutoff. Structures were converged on r²SCAN+rVV10's own forces, to 0.03 eV/Å unless a doubt says otherwise, by our optimiser, in which a learned potential only chooses the next point. Each energy is then a single point with a search for lower electronic states, magnetic ones included. The values in HSE06-D3(BJ), rev-vdW-DF2, RPBE and ωB97M-V are such single points on r²SCAN+rVV10's structures, and not those methods' own minima or saddles. RPBE has no dispersion term, so can put a state that dispersion binds, as it does a large adsorbed molecule, far too high. The values on a finer k-mesh are single points on the same structures. VASP 6.6.1 repeated r²SCAN+rVV10's single points, with its own PAW datasets and a cutoff of 600 eV.", "search": "Paths were searched with the potential PET-MAD (PET-MAD-S 1.6, learned from r²SCAN without spin), with D3(BJ) added. From 2 choices of reacting atoms it relaxed 195 poses with the bonds half made, tried to climb from 7 of them to saddles, and drove the bonds from 20 other starts, and found 23 paths, repeats included. A second learned potential made 117 further searches for saddles and relaxed 200 poses of the adsorbed gas. The path that is given began as the second potential's proposal. 5 of the lowest paths were then tried in DFT. The record gives one that runs downhill from the gas if there is one, and otherwise the lowest, preferring those without side reactions. Each saddle has a negative curvature in DFT, and was followed down on both sides. A lower path, or another reaction altogether, may exist. Any barrier between the gas and the path's start wasn't searched for in DFT.", "zero_point_terms": "They are harmonic, from the vibrations of 13 atoms at and around the reacting bonds, with all the others held. Each is for r²SCAN+rVV10's own states, and needn't suit a method whose value is between others.", "warnings": "The optimiser's points go through the program's interface for dynamics, which can warn of a trajectory's energy whenever the search jumps to an unrelated structure. A real change of electronic state at a given structure shows against its single point, and is then listed as a doubt."}, "known_errors": ["This sort of step missed our check against measurements. Against 4 measured apparent activation energies, of silanes with silica's OH and of water with Al–CH₃, with zero-point terms added, r²SCAN+rVV10 was off by 0.27 eV on average (31% of their mean size), and too low in 2. On the same structures the error was 0.26 eV (30%) in HSE06-D3(BJ), 0.28 eV (33%) in rev-vdW-DF2, 0.48 eV (56%) in RPBE. Of 5 differences over 0.3 eV between those cases, r²SCAN+rVV10 had the right sign in 3, and was off by 0.45 eV (55%) on average. One reference was measured in supercritical CO₂, and one is our slope through two measured rates. No barrier of a metal precursor, or on a nitride, was checked. As a rough test of energies, one molecule's ligand exchanges in r²SCAN+rVV10 released this share of a whole cycle's measured heat, which includes the film's condensation: 72% for Al₂O₃.", "In 97 random steps of this kind, searched with one potential, a second search with twice the tries found a path more than 0.1 eV lower, or one with no barrier, in 16, where barriers averaged 0.9 eV. Three slower ones hadn't ended, and neither search can find a mechanism that wasn't among its routes.", "On our structures, mostly of non-metals, VASP's single points repeated 133 of r²SCAN+rVV10's barriers to 0.008 eV on average (1% of their mean size), and 159 reaction energies to 0.012 eV (1%). A finer k-mesh moved such values by under 0.01 eV on average (under 1%), and by 0.17 eV at most.", "Energies are electronic ones, extrapolated to no smearing, with no zero-point, thermal or entropy terms and no spin–orbit coupling. They hold for this slab and coverage, and the slab's size wasn't varied for this case."], "doubts": ["Some of these results are doubtful; see the notes after them."], "reacting_bonds": {"site_and_mechanism": "at the grafted Mn, with the molecule's hydrogen going straight to the C₅H₅", "bonds_to_form": ["H124–C113", "Mn112–H123"], "bonds_to_break": ["H123–H124"], "bonds_free_to_break_or_stay": ["Mn112–C113", "Mn112–C114", "Mn112–C115", "Mn112–C116", "Mn112–C117"]}, "outcome": "One saddle was found on the path. The path's largest rise is from the path's start to the products apart.", "values": [{"quantity": "barrier", "definition": "The energy of the saddle less that of the path's start.", "eV": {"r²SCAN+rVV10": 1.09, "HSE06-D3(BJ)": 1.1, "rev-vdW-DF2": 1.07, "RPBE": 1.01, "ωB97M-V": 1.34, "r²SCAN+rVV10 on a finer k-mesh": 1.09, "r²SCAN+rVV10 in VASP": 1.09}, "agreement": "The slab's 4 methods with dispersion span 0.27 eV, or 25% of r²SCAN+rVV10's value.", "zero_point_term_to_add_eV": {"r²SCAN+rVV10": -0.01}}, {"quantity": "saddle's energy from the gas", "definition": "The energy of the saddle less that of the reactants apart. It's negative where the saddle lies below the gas's level.", "eV": {"r²SCAN+rVV10": 1.02, "HSE06-D3(BJ)": 1.02, "rev-vdW-DF2": 1.01, "RPBE": 1.09, "ωB97M-V": 1.25, "r²SCAN+rVV10 on a finer k-mesh": 1.02, "r²SCAN+rVV10 in VASP": 1.01}, "agreement": "The slab's 4 methods with dispersion agree on the sign, and span 0.24 eV, or 24% of r²SCAN+rVV10's value. RPBE, without dispersion, has the same sign as r²SCAN+rVV10.", "zero_point_term_to_add_eV": {"r²SCAN+rVV10": 0.06}}, {"quantity": "reverse barrier", "definition": "The energy of the saddle less that of the path's end.", "eV": {"r²SCAN+rVV10": 0.6, "HSE06-D3(BJ)": 0.61, "rev-vdW-DF2": 0.63, "RPBE": 0.58, "ωB97M-V": 0.82, "r²SCAN+rVV10 on a finer k-mesh": 0.6, "r²SCAN+rVV10 in VASP": 0.6}, "agreement": "The slab's 4 methods with dispersion span 0.22 eV, or 37% of r²SCAN+rVV10's value.", "zero_point_term_to_add_eV": {"r²SCAN+rVV10": -0.13}}, {"quantity": "largest rise", "definition": "Each method's own largest rise from one state to a later one, between the reactants and the products, among the states that it calculated. In r²SCAN+rVV10 it's from the path's start to the products apart.", "eV": {"r²SCAN+rVV10": 1.27, "HSE06-D3(BJ)": 1.2, "rev-vdW-DF2": 1.17, "RPBE": 1.09, "ωB97M-V": 1.34, "r²SCAN+rVV10 on a finer k-mesh": 1.27}, "agreement": "The slab's 4 methods with dispersion span 0.17 eV, or 13% of r²SCAN+rVV10's value.", "zero_point_term_to_add_eV": {"r²SCAN+rVV10": 0.08}}, {"quantity": "adsorption energy", "definition": "The energy of the path's start less that of the reactants apart. It's negative where the gas binds, before it reacts. Only places near the reacting sites were searched.", "eV": {"r²SCAN+rVV10": -0.07, "HSE06-D3(BJ)": -0.08, "rev-vdW-DF2": -0.06, "RPBE": 0.08, "ωB97M-V": -0.09, "r²SCAN+rVV10 on a finer k-mesh": -0.07, "r²SCAN+rVV10 in VASP": -0.08}, "agreement": "The slab's 4 methods with dispersion agree on the sign, and span 0.03 eV. RPBE, without dispersion, has the opposite sign to r²SCAN+rVV10.", "zero_point_term_to_add_eV": {"r²SCAN+rVV10": 0.07}}, {"quantity": "reaction energy", "definition": "The energy of the products apart less that of the reactants apart. It's negative where the step releases energy. The surface after was relaxed from this path's end, and may not be in its lowest form.", "eV": {"r²SCAN+rVV10": 1.2, "HSE06-D3(BJ)": 1.12, "rev-vdW-DF2": 1.11, "RPBE": 0.79, "ωB97M-V": 1.15, "r²SCAN+rVV10 on a finer k-mesh": 1.2}, "agreement": "The slab's 4 methods with dispersion agree on the sign, and span 0.09 eV, or 7% of r²SCAN+rVV10's value. RPBE, without dispersion, has the same sign as r²SCAN+rVV10.", "zero_point_term_to_add_eV": {"r²SCAN+rVV10": 0.15}}, {"quantity": "reaction energy before anything leaves", "definition": "The energy of the path's end less that of the reactants apart.", "eV": {"r²SCAN+rVV10": 0.41, "HSE06-D3(BJ)": 0.41, "rev-vdW-DF2": 0.38, "RPBE": 0.51, "ωB97M-V": 0.43, "r²SCAN+rVV10 on a finer k-mesh": 0.41, "r²SCAN+rVV10 in VASP": 0.41}, "agreement": "The slab's 4 methods with dispersion agree on the sign, and span 0.05 eV, or 12% of r²SCAN+rVV10's value. RPBE, without dispersion, has the same sign as r²SCAN+rVV10.", "zero_point_term_to_add_eV": {"r²SCAN+rVV10": 0.19}}, {"quantity": "desorption energy of what leaves", "definition": "The energy of the products apart less that of the path's end. It includes the surface's relaxation afterwards, and no barrier to it was searched for.", "eV": {"r²SCAN+rVV10": 0.78, "HSE06-D3(BJ)": 0.7, "rev-vdW-DF2": 0.73, "RPBE": 0.28, "ωB97M-V": 0.72, "r²SCAN+rVV10 on a finer k-mesh": 0.78}, "agreement": "The slab's 4 methods with dispersion agree on the sign, and span 0.08 eV, or 10% of r²SCAN+rVV10's value. RPBE, without dispersion, has the same sign as r²SCAN+rVV10.", "zero_point_term_to_add_eV": {"r²SCAN+rVV10": -0.04}}], "rate_constants": {"about": "log₁₀ of rates in s⁻¹ over one saddle at one site, by harmonic transition-state theory. Each takes its method's energies, and r²SCAN+rVV10's quantum vibrations of the atoms that the zero-point terms cover, with those under 50 cm⁻¹ raised to that. The spread is that of the methods with dispersion. It isn't the whole error, since tunnelling, other paths, anharmonic motion and the other atoms' entropy are left out. None is given where a barrier is too low for the theory, or from a molecule that the method binds by under 3kT. They haven't been checked against measurements, and aren't rates of growth or etching.", "tables": [{"of": "From the gas over the saddle. It's for a free site and an ideal gas at 1 Torr, and holds while adsorbed molecules mostly desorb again. None is given where they would mostly fill the site. The products lie above this saddle, so the whole step can be far slower.", "rates": [{"celsius": 100, "log10_per_second": {"r²SCAN+rVV10": -10.1, "HSE06-D3(BJ)": -10.2, "rev-vdW-DF2": -10.1, "RPBE": -11.1, "ωB97M-V": -13.3}, "spread_in_decades": 3.2}, {"celsius": 200, "log10_per_second": {"r²SCAN+rVV10": -7.2, "HSE06-D3(BJ)": -7.3, "rev-vdW-DF2": -7.2, "RPBE": -8.0, "ωB97M-V": -9.7}, "spread_in_decades": 2.5}, {"celsius": 300, "log10_per_second": {"r²SCAN+rVV10": -5.3, "HSE06-D3(BJ)": -5.4, "rev-vdW-DF2": -5.3, "RPBE": -6.0, "ωB97M-V": -7.4}, "spread_in_decades": 2.1}, {"celsius": 400, "log10_per_second": {"r²SCAN+rVV10": -4.0, "HSE06-D3(BJ)": -4.0, "rev-vdW-DF2": -4.0, "RPBE": -4.6, "ωB97M-V": -5.8}, "spread_in_decades": 1.8}]}, {"of": "Backwards from the path's end over the saddle. The molecule can desorb instead, so this doesn't rank gases by how readily they react.", "rates": [{"celsius": 100, "log10_per_second": {"r²SCAN+rVV10": 6.0, "HSE06-D3(BJ)": 6.0, "rev-vdW-DF2": 5.7, "RPBE": 6.3, "ωB97M-V": 3.2}, "spread_in_decades": 2.8}, {"celsius": 200, "log10_per_second": {"r²SCAN+rVV10": 7.4, "HSE06-D3(BJ)": 7.4, "rev-vdW-DF2": 7.1, "RPBE": 7.6, "ωB97M-V": 5.2}, "spread_in_decades": 2.2}, {"celsius": 300, "log10_per_second": {"r²SCAN+rVV10": 8.4, "HSE06-D3(BJ)": 8.3, "rev-vdW-DF2": 8.1, "RPBE": 8.5, "ωB97M-V": 6.5}, "spread_in_decades": 1.9}, {"celsius": 400, "log10_per_second": {"r²SCAN+rVV10": 9.0, "HSE06-D3(BJ)": 9.0, "rev-vdW-DF2": 8.8, "RPBE": 9.1, "ωB97M-V": 7.4}, "spread_in_decades": 1.6}]}]}, "notes": ["The path was built on another form of the surface, to which the potential relaxed it. In DFT that lies 0.06 eV above the prepared one, whose place it takes as the reference.", "The search met a form of the surface 0.06 eV below the one that it began from, and energies count from the lower. A state that doesn't share that form may be too high by about as much.", "A separate search over sites and conformers found no product of this equation alone that lies more than 0.05 eV below this path's.", "VASP ended with another total moment in the surface after the step, so its values from there aren't repeats of the same electronic state, and are left out."], "states": {"about": "All of these are r²SCAN+rVV10's, unless a key names another method. An atom's number is its place in the cell, and a bonded neighbour is any atom within about 1.3 times the sum of the covalent radii, which at a saddle can be a mere contact. Energies count from the surface before the step, with any arriving gas far away. An imaginary wavenumber is from DFT's curvature along a direction that the optimiser's model gave, so its size is a lower limit. Stiff vibrations are the harmonic ones above 1300 cm⁻¹, of the atoms around the reacting bonds alone. Atoms' moments are Hirshfeld's. A slab's gap and edges are those of the whole thin slab at its k-points, surface states and underside included, so they aren't the material's own. Where a molecule has no bound empty level, its LUMO is a state of its box. The dipole is the whole cell's, and is positive where its positive end is on top.", "in_order": [{"state": "the surface before the step", "is": "a minimum", "lengths_Å": {"Mn112–C113": 2.33, "Mn112–C114": 2.38, "Mn112–C115": 2.4, "Mn112–C116": 2.35, "Mn112–C117": 2.32}, "bonded_neighbours_Å": {"Mn112": "O98 1.94, O104 2.31, C117 2.32, C113 2.33, C116 2.35, C114 2.38, C115 2.40", "C113": "H118 1.08, C117 1.42, C114 1.42, Mn112 2.33", "C114": "H119 1.08, C115 1.41, C113 1.42, Mn112 2.38", "C115": "H120 1.08, C114 1.41, C116 1.42, Mn112 2.40", "C116": "H121 1.08, C115 1.42, C117 1.42, Mn112 2.35", "C117": "H122 1.08, C113 1.42, C116 1.42, Mn112 2.32"}, "bader_charges_e": {"Mn112": 1.38, "C113": -0.17, "C114": -0.15, "C115": -0.13, "C116": -0.15, "C117": -0.17}, "moments_muB": {"cell": 5.0, "Mn112": 4.52}, "gap_eV": {"r²SCAN+rVV10": 2.44, "HSE06-D3(BJ)": 3.85}, "band_edges_from_the_vacuum_eV": {"r²SCAN+rVV10": {"highest_filled": -4.72, "lowest_empty": -2.27}, "HSE06-D3(BJ)": {"highest_filled": -5.48, "lowest_empty": -1.63}}, "dipole_e_Å": -0.01}, {"state": "the arriving gas", "is": "a molecule of H₂", "lengths_Å": {"H123–H124": 0.74}, "stiff_vibrations_per_cm": [4432], "bonded_neighbours_Å": {"H123": "H124 0.74", "H124": "H123 0.74"}, "bader_charges_e": {"H123": 0.0, "H124": 0.0}, "homo_lumo_gap_eV": {"r²SCAN+rVV10": 10.91, "HSE06-D3(BJ)": 11.49}}, {"state": "the path's start", "is": "a minimum", "energy_eV": -0.07, "lengths_Å": {"H124–C113": 3.28, "Mn112–H123": 3.18, "H123–H124": 0.75, "Mn112–C113": 2.33, "Mn112–C114": 2.36, "Mn112–C115": 2.4, "Mn112–C116": 2.37, "Mn112–C117": 2.33}, "bonded_neighbours_Å": {"Mn112": "O98 1.94, O104 2.31, C113 2.33, C117 2.33, C114 2.36, C116 2.37, C115 2.40", "C113": "H118 1.08, C117 1.42, C114 1.42, Mn112 2.33", "C114": "H119 1.08, C115 1.42, C113 1.42, Mn112 2.36", "C115": "H120 1.08, C114 1.42, C116 1.42, Mn112 2.40", "C116": "H121 1.08, C115 1.42, C117 1.42, Mn112 2.37", "C117": "H122 1.08, C113 1.42, C116 1.42, Mn112 2.33", "H123": "H124 0.75", "H124": "H123 0.75"}, "bader_charges_e": {"Mn112": 1.39, "C113": -0.17, "C114": -0.16, "C115": -0.13, "C116": -0.15, "C117": -0.16, "H123": 0.02, "H124": -0.02, "sum over the atoms from the gas": 0.0}, "moments_muB": {"cell": 5.0, "Mn112": 4.51}, "gap_eV": {"r²SCAN+rVV10": 2.51, "HSE06-D3(BJ)": 3.97}, "dipole_e_Å": -0.02}, {"state": "the saddle", "is": "a saddle", "energy_eV": 1.02, "lengths_Å": {"H124–C113": 1.36, "Mn112–H123": 1.82, "H123–H124": 1.12, "Mn112–C113": 3.12, "Mn112–C114": 3.04, "Mn112–C115": 2.52, "Mn112–C116": 2.35, "Mn112–C117": 2.82}, "angles_deg": {"H123–H124–C113": 165, "Mn112–C113–H124": 42, "H124–H123–Mn112": 100, "C113–Mn112–H123": 52, "C114–Mn112–H123": 65, "C115–Mn112–H123": 92, "C116–Mn112–H123": 98, "C117–Mn112–H123": 72}, "imaginary_wavenumber_per_cm": 958, "bonded_neighbours_Å": {"Mn112": "H123 1.82, O98 1.90, O104 2.26, C116 2.35", "C113": "H118 1.08, H124 1.36, C117 1.44, C114 1.45", "C114": "H119 1.08, C115 1.38, C113 1.45", "C115": "H120 1.08, C114 1.38, C116 1.45", "C116": "H121 1.08, C117 1.39, C115 1.45, Mn112 2.35", "C117": "H122 1.08, C116 1.39, C113 1.44", "H123": "Mn112 1.82", "H124": "C113 1.36"}, "bader_charges_e": {"Mn112": 1.37, "C113": -0.14, "C114": -0.04, "C115": -0.13, "C116": -0.19, "C117": -0.05, "H123": -0.45, "H124": 0.22}, "moments_muB": {"cell": 5.0, "Mn112": 4.52, "O98": 0.12}, "gap_eV": {"r²SCAN+rVV10": 3.29, "HSE06-D3(BJ)": 4.69}, "dipole_e_Å": 0.21}, {"state": "the path's end", "is": "a minimum", "energy_eV": 0.41, "lengths_Å": {"H124–C113": 1.09, "Mn112–H123": 1.69, "H123–H124": 2.83, "Mn112–C113": 3.08, "Mn112–C114": 3.26, "Mn112–C115": 2.92, "Mn112–C116": 2.4, "Mn112–C117": 2.45}, "bonded_neighbours_Å": {"Mn112": "H123 1.69, O98 1.90, O104 2.28, C116 2.40, C117 2.45", "C113": "H124 1.09, H118 1.10, C114 1.49, C117 1.50", "C114": "H119 1.08, C115 1.35, C113 1.49", "C115": "H120 1.08, C114 1.35, C116 1.46", "C116": "H121 1.08, C117 1.37, C115 1.46, Mn112 2.40", "C117": "H122 1.08, C116 1.37, C113 1.50, Mn112 2.45", "H123": "Mn112 1.69", "H124": "C113 1.09"}, "bader_charges_e": {"Mn112": 1.35, "C113": 0.01, "C114": -0.04, "C115": -0.03, "C116": -0.13, "C117": -0.14, "H123": -0.54, "H124": 0.06}, "moments_muB": {"cell": 5.0, "Mn112": 4.52, "O98": 0.12}, "gap_eV": {"r²SCAN+rVV10": 2.3, "HSE06-D3(BJ)": 3.44}, "dipole_e_Å": 0.56}, {"state": "the surface after the step", "is": "a minimum", "lengths_Å": {"Mn112–H123": 1.68}, "stiff_vibrations_per_cm": [1614], "bonded_neighbours_Å": {"Mn112": "H123 1.68, O98 1.89, O104 2.26", "H123": "Mn112 1.68"}, "bader_charges_e": {"Mn112": 1.33, "H123": -0.53}, "moments_muB": {"cell": 5.0, "Mn112": 4.7, "O98": 0.11}, "gap_eV": {"r²SCAN+rVV10": 3.59, "HSE06-D3(BJ)": 5.12}, "band_edges_from_the_vacuum_eV": {"r²SCAN+rVV10": {"highest_filled": -6.0, "lowest_empty": -2.42}, "HSE06-D3(BJ)": {"highest_filled": -6.83, "lowest_empty": -1.71}}, "dipole_e_Å": -0.1}, {"state": "the leaving gas", "is": "a molecule of C₅H₆", "lengths_Å": {"H124–C113": 1.1}, "bonded_neighbours_Å": {"C113": "H124 1.10, H118 1.10, C117 1.49, C114 1.50", "C114": "H119 1.08, C115 1.35, C113 1.50", "C115": "H120 1.08, C114 1.35, C116 1.46", "C116": "H121 1.08, C117 1.35, C115 1.46", "C117": "H122 1.08, C116 1.35, C113 1.49", "H124": "C113 1.10"}, "bader_charges_e": {"C113": 0.02, "C114": -0.05, "C115": -0.04, "C116": -0.04, "C117": -0.05, "H124": 0.03}, "homo_lumo_gap_eV": {"r²SCAN+rVV10": 4.15, "HSE06-D3(BJ)": 5.0}}]}, "structures": {"about": "Positions in Å of the reacting groups and the atoms that hold them, with the vacuum along +z. The slab is periodic in its plane, so two bonded atoms may be printed a cell apart. The minima and saddles are r²SCAN+rVV10's.", "the path's start": "O98 1.41 11.52 13.75; O104 4.71 11.61 14.18; Mn112 2.69 10.98 15.11; C113 3.40 10.76 17.32; C114 1.98 10.64 17.34; C115 1.63 9.46 16.64; C116 2.83 8.86 16.16; C117 3.92 9.66 16.59; H118 3.98 11.54 17.79; H119 1.30 11.32 17.82; H120 0.63 9.10 16.47; H121 2.90 7.95 15.58; H122 4.96 9.44 16.42; H123 3.07 14.11 15.57; H124 3.61 13.69 15.86", "the saddle": "O98 1.40 11.25 13.86; O104 4.71 11.50 14.13; Mn112 2.71 11.90 15.07; C113 3.21 12.93 17.98; C114 1.86 12.42 17.95; C115 1.88 11.18 17.34; C116 3.26 10.82 17.08; C117 4.07 11.85 17.54; H118 3.55 13.75 18.59; H119 0.98 12.98 18.23; H120 1.02 10.56 17.12; H121 3.59 9.86 16.71; H122 5.14 11.89 17.48; H123 2.91 13.62 15.63; H124 3.10 13.45 16.73", "the path's end": "O98 1.39 11.28 13.84; O104 4.72 11.50 14.13; Mn112 2.68 11.90 15.09; C113 2.67 11.17 18.09; C114 1.35 10.57 17.75; C115 1.48 9.76 16.67; C116 2.87 9.78 16.22; C117 3.57 10.66 17.01; H118 3.03 10.80 19.06; H119 0.44 10.77 18.29; H120 0.69 9.20 16.18; H121 3.27 9.16 15.43; H122 4.64 10.83 16.97; H123 2.58 13.50 15.63; H124 2.65 12.26 18.18"}, "notes_on_the_results": {"doubts": ["Another proposed path, which might be lower, came to nothing in DFT. The path has a hump, at which no saddle was found. "]}, "run_times": ["search for the lowest product with the learned potential PET-MAD and D3(BJ), 2 runs (124 to 133 atoms): 446 to 620 s each on 16 vCPUs (AMD EPYC).", "first guesses at the step's saddles with the learned potential PET-MAD and D3(BJ), 2 runs (124 to 133 atoms): 484 to 534 s each on 16 vCPUs (AMD EPYC).", "relaxations with a learned potential, and not DFT, 3 runs (113 to 124 atoms): 26 to 41 s each on one shared H100.", "checks of the proposed structures with the learned potential PET-MAD and D3(BJ), 3 runs (124 to 133 atoms): 63 to 448 s each on 8 vCPUs (AMD EPYC, Intel Xeon).", "r²SCAN+rVV10 relaxation in our DFT code, with the learned potential PET-MAD choosing the steps, 23 runs (112 to 124 atoms): 32 to 3,258 s each on 16 vCPUs (AMD EPYC, Intel Xeon).", "r²SCAN+rVV10 single point in our DFT code, with a search for lower electronic states, 27 runs (112 to 124 atoms): 43 to 531 s each on 16 vCPUs (AMD EPYC, AMD EPYC 9755, Intel Xeon).", "r²SCAN+rVV10 relaxation of a molecule in our DFT code, with the learned potential PET-MAD choosing the steps (21 atoms): 419 s on 16 vCPUs (AMD EPYC).", "r²SCAN+rVV10 single point of a molecule in our DFT code, with a search for lower electronic states (21 atoms): 56 s on 16 vCPUs (AMD EPYC).", "search for the step's paths with the learned potential PET-MAD and D3(BJ) (124 atoms): 2,678 s on 16 vCPUs (Intel Xeon).", "searches for saddles and their ends with a learned potential, and not DFT, 3 runs (124 atoms): 17 to 77 s each on one shared H100.", "r²SCAN+rVV10 relaxation of a molecule in our DFT code, with the learned potential PET-MAD choosing the steps, 3 runs (2 to 11 atoms): 12 to 57 s each on 8 vCPUs (AMD EPYC, Intel Xeon).", "r²SCAN+rVV10 single point of a molecule in our DFT code, with a search for lower electronic states, 5 runs (2 to 11 atoms): 14 to 57 s each on 8 vCPUs (AMD EPYC, AMD EPYC 9755).", "r²SCAN+rVV10 search for saddles and their ends in our DFT code, with the learned potential PET-MAD choosing the steps (124 atoms): 16,915 s on 16 vCPUs (Intel Xeon).", "rev-vdW-DF2 single point of a molecule in our DFT code, with a search for lower electronic states, 2 runs (2 to 11 atoms): 13 to 20 s each on 8 vCPUs (AMD EPYC).", "RPBE single point of a molecule in our DFT code, with a search for lower electronic states, 2 runs (2 to 11 atoms): 9 to 14 s each on 8 vCPUs (AMD EPYC).", "HSE06-D3(BJ) single point of a molecule in our DFT code, with a search for lower electronic states, 2 runs (2 to 11 atoms): 14 to 29 s each on 8 vCPUs (AMD EPYC).", "ωB97M-V single point of a molecule in our DFT code, with a search for lower electronic states, 2 runs (2 to 11 atoms): 34 to 78 s each on 8 vCPUs (AMD EPYC).", "rev-vdW-DF2 single point in our DFT code, with a search for lower electronic states (122 atoms): 186 s on 16 vCPUs (Intel Xeon).", "RPBE single point in our DFT code, with a search for lower electronic states (122 atoms): 66 s on 16 vCPUs (AMD EPYC).", "HSE06-D3(BJ) single point in our DFT code, with a search for lower electronic states (122 atoms): 17 s on one H100.", "ωB97M-V single point in our DFT code, with a search for lower electronic states (122 atoms): 49 s on one H100.", "rev-vdW-DF2 single points on 4 structures in our DFT code, with a search for lower electronic states (124 atoms): 359 s on 16 vCPUs (AMD EPYC).", "RPBE single points on 4 structures in our DFT code, with a search for lower electronic states (124 atoms): 239 s on 16 vCPUs (Intel Xeon).", "HSE06-D3(BJ) single points on 4 structures in our DFT code, with a search for lower electronic states (124 atoms): 67 s on one H100.", "ωB97M-V single points on 4 structures in our DFT code, with a search for lower electronic states (124 atoms): 167 s on one H100.", "r²SCAN+rVV10 single points on 4 structures in our DFT code, with a search for lower electronic states (124 atoms): 1,215 s on 16 vCPUs (Intel Xeon).", "r²SCAN+rVV10 force constants by finite differences in our DFT code, 5 runs (113 to 124 atoms): 192 to 2,642 s each on 16 vCPUs (AMD EPYC, Intel Xeon).", "r²SCAN+rVV10 force constants by finite differences in our DFT code, 2 runs (2 to 11 atoms): 28 to 243 s each on 8 vCPUs (AMD EPYC)."]}